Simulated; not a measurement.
{"formula": "Ti4Ru5In", "space_group": "P4/mmm", "property": "plasma frequency and Fermi velocity", "method": {"name": "r²SCAN", "program": "The DFT code and BoltzTraP2 26.3.1", "known_error": "In our tests on 28 metals, its plasma frequencies missed the measured ones by 13% in the median and were mostly too high, most of all in the magnets Fe and FeSn, at 1.7 and 2.6 times the measured."}, "notes": ["BoltzTraP2 interpolated the bands from 344 irreducible k-points. The sums over the Fermi surface are at 300 K, without spin–orbit coupling. The plasma frequency is Drude's, unscreened. All electrons are taken to have one mean free path λ, which isn't calculated. Correlations that make electrons heavier are left out."], "values": {"plasma_frequency_eV": 3.81, "rms_fermi_velocity_1e5_m_per_s": 5.84, "resistivity_times_mean_free_path_1e-16_ohm_m2": 21.6, "lowest_plasma_frequency_eV": 2.8, "highest_plasma_frequency_eV": 4.23, "resistivity_times_mean_free_path_along_best_axis_1e-16_ohm_m2": 17.8, "resistivity_times_mean_free_path_along_worst_axis_1e-16_ohm_m2": 37.0}, "structure": {"cell": {"a": 3.084, "c": 15.596}, "sites": [["Ti", "2g", 0, 0, 0.0992], ["Ti", "2g", 0, 0, 0.2974], ["Ru", "1c", 0.5, 0.5, 0], ["Ru", "2h", 0.5, 0.5, 0.194], ["Ru", "2h", 0.5, 0.5, 0.386], ["In", "1b", 0, 0, 0.5]], "relaxed_in": "r²SCAN", "starting_structure": "a calculated one from the Alexandria database"}, "ground_state": {"method": "r²SCAN", "program": "dft", "energy_above_hull_meV_per_atom": 0, "magnetic_order": "none"}, "notes_on_the_results": {"notes": ["The plasma frequency is 4.23 eV in the ab plane and 2.80 along c, with a root mean square of 3.81. On their own k-mesh, these sums have 0.24 states per eV and atom at the Fermi level.", "The resistivity times λ is 17.8 × 10⁻¹⁶ Ω m² in the ab plane and 37.0 along c, with a harmonic mean of 21.6."]}, "run_times": {"this_property": ["r²SCAN single point with band energies (10 atoms, 324 k-points, bands at 63 k-points): 17 s on 4 vCPUs (AMD EPYC).", "r²SCAN single point with band energies, 4 runs (10 atoms, 324 k-points): from 11 s (bands at 144 k-points) to 18 s (bands at 320 k-points) on 16 vCPUs (AMD EPYC), summing to 56 s.", "BoltzTraP2, band interpolation and Boltzmann transport, 3 runs (10 atoms, 8 bands): from 10 s (144 irreducible k-points) to 14 s (344 irreducible k-points) on 4 vCPUs (AMD EPYC), summing to 36 s.", "Together these used 18 vCPU-minutes."]}}